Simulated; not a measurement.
{"formula": "Li6AtBr5", "space_group": "C2/m", "property": "spin–orbit splittings at the band edges", "method": {"name": "r²SCAN with spin–orbit coupling", "program": "dft", "known_error": "In our tests on 11 semiconductors with no atom heavier than tellurium, r²SCAN's split-off energies were typically 5% under the measured ones (in Carrier and Wei, arXiv:cond-mat/0403409), while its gaps are usually too narrow, and its spin splittings have had only one test against measurement (Sakano et al., arXiv:1205.3005)."}, "notes": ["The bands, and so the gap, were made self-consistent with spin–orbit coupling, with no atom moved.", "The crystal has an inversion, which with time reversal keeps every level twofold, so no band's spins are split.", "Coordinates of k are in the reciprocal axes of the conventional cell.", "The remaining notes are on the crystal's structure and ground state.", "Nearly all the compounds of At from which the hull is built are copies of like elements' compounds, so a missing competing phase is likelier than usual.", "Spin–orbit coupling, left out unless a result names it, is strong in At. In our r²SCAN tests it raised four astatides' formation energies by 0.2 eV per At atom, lowered KAtF₄'s by as much, and narrowed the astatides' gaps by up to 0.9 eV.", "The gap in r²SCAN is typically 20 to 30% too narrow, by our tests.", "With spin–orbit coupling a gap in r²SCAN is usually too narrow, so it needn't be nearer the real one than the gap without."], "values": {"r²SCAN_gap_without_the_coupling_eV": 4.71, "r²SCAN_gap_with_the_coupling_eV": 4.25, "valence_top_at": "zone-boundary point k = (0, 1, 0)", "conduction_bottom_at": "Γ", "valence_spin_splitting_meV": 0, "valence_spin_splitting_coefficient_α_eV_Å": 0, "conduction_spin_splitting_meV": 0, "conduction_spin_splitting_coefficient_α_eV_Å": 0}, "structure": {"cell": {"a": 6.895, "b": 11.964, "c": 6.874, "beta": 109.33}, "sites": [["Li", "4i", 0.2732, 0, 0.7443], ["Li", "8j", 0.2368, 0.3219, 0.743], ["At", "2a", 0, 0, 0], ["Br", "2d", 0, 0.5, 0.5], ["Br", "4g", 0, 0.334, 0], ["Br", "4h", 0, 0.1698, 0.5]], "relaxed_in": "r²SCAN", "starting_structure": "a guess, made by putting other elements into another crystal's structure, with its cell estimated from like compounds, by learned potentials and a fit to DFT's volumes"}, "ground_state": {"method": "r²SCAN", "program": "dft", "energy_above_hull_meV_per_atom": 29, "magnetic_order": "none"}, "notes_on_the_results": {"notes": ["Without the coupling, the valence edge at the zone-boundary point k = (0, 1, 0) has three levels within 643 meV. With it, the second pair of levels there lies 425 meV lower than the first, and the third 1.49 eV lower. The closest fit to one threefold level has a split-off energy of 1.20 eV. That doesn't count as a value, since levels so far apart may be unrelated, and fit by chance.", "Without the coupling, the conduction edge isn't a threefold level that lies clear of the other bands, so it gets no split-off energy."]}, "run_times": {"this_property": ["r²SCAN+SOC single point with band energies (12 atoms, 36 k-points, with a search for the band edges over many further k-points): 2.0 min on 16 vCPUs (Intel Xeon)."]}}